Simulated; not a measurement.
{"conductor": "Pt2Al3 (space group P-3m1)", "space_group": "P-3m1 (164)", "shape": "a free-standing (0001) film with both faces ending in Al that, as cut, lies 0.97 Å above the next layer, of Pt", "atoms_in_the_bare_cut's_repeat": "Al6Pt4", "nominal_thickness_nm_at_r²SCAN's_lattice": 1.04, "series": ["The (0001) films of Pt2Al3 (space group P-3m1) with both faces ending in Al that, as cut, lies 0.97 Å above the next layer, of Pt", "Conductors' bare films of about 1.15 nm in thickness"], "about": "The ballistic conductance counts the channels that are open along the current, with the atoms at rest. It's the most that this perfect periodic structure could pass, with ideal contacts, and isn't a resistivity: a real line conducts far less once it's longer than a mean free path, and roughness can scatter its surface's states most.", "method": "Plane-wave PAW DFT in VASP, in r²SCAN, PBEsol, RPBE and PBEsol+SOC, at 450 eV, with the datasets Al and Pt, about 15 Å of vacuum and no dipole correction. The structure is r²SCAN's, and in PBEsol and RPBE it's scaled evenly to that method's own bulk volume, without being relaxed again. PBEsol+SOC adds spin–orbit coupling to PBEsol's converged potential, without further self-consistency. The self-consistent run, which gives the work function, has a Gaussian smearing of 0.06 eV, and k-points that span 60 Å or more. In its fixed potential we took the bands and their slopes at 538 k-points in r²SCAN, on a mesh that is 4 times as fine near the Fermi level. Our own script then continued each level linearly across its cell of that mesh, found the chemical potential at 300 K, and averaged the number of open channels over the electrons' energies. The bulk's values are calculated likewise, along the same direction. The nominal thickness is that of a layer that holds the conductor's atoms at the bulk's mean volume for an atom. The excess energy is at 0 K, over as much of the bulk crystal as its atoms make. 1 fΩ m² is 10⁻¹⁵ Ω m², and one quantum is 77.5 µS.", "structure_found_by": "It's a flat cut through the crystal. It keeps r²SCAN's bulk lattice along its plane, in the shortest repeat. PBEsol relaxed all its atoms, both as cut and from a shaken start with no symmetry. The shaken one ended no lower, to within 5 meV, so r²SCAN then relaxed the other. Longer repeats and other packings weren't searched, so it needn't be the lowest form, and a real film might reconstruct or break up. r²SCAN's relaxation has 0.1 eV of smearing, and k-points that span 40 Å or more. With those it also tried a start with parallel moments and one with mixed signs. No moment of 0.1 μB stayed that lowers the cell by 3 meV, so the final runs start with no spin.", "tests": "Our sums gave free electrons' exact conductance within 1% in one, two and three dimensions, but they can miscount at a node or a small gap, usually upwards, unless the mesh there is very fine. Several metals' bulk conductances are within about 1% of those that a second code, our DFT code, gave by another method, and CoSi's and CuAl2's within 3%. A finer mesh moved most tested bulks' by at most about 1%. In seven films, of Cu, Ru, Mo, NiAl, MoP, CoSi and NbAs, a cutoff of 600 eV, 5 Å more vacuum, denser k-points or a finer mesh for the bands moved r²SCAN's conductance by at most 1.1%, its excess energy by 0.4% and its work function by 0.03 eV (0.7%). ", "lab_check": "The conductance hasn't been checked against measurements. The work functions missed our check, on 24 clean faces of ten elements, in films of 1.5 nm or more, against Derry, Kern and Worth's recommended values (as arXiv:1902.07811 quotes them). On average r²SCAN's were 0.28 eV (5.9%) off, PBEsol's 0.20 eV (4.2%) and RPBE's 0.41 eV (8.7%), mostly too low, where our mark was 5%. Their changes between faces were 38 to 43% off, against a mark of 35%, though about 89% had the right sign.", "results": {"r²SCAN": {"ballistic_conductance_along": {"[11-20]": {"in_quanta_of_2e2_over_h_per_nm_of_width": 6.24, "per_area_of_the_cross_section_per_fOhm_m2": 0.466, "the_bulk's_per_fOhm_m2": 0.484, "over_the_bulk's": 0.963, "quanta_with_the_chemical_potential_shifted_by_eV": {"-0.2": 6.91, "-0.1": 6.62, "+0.1": 5.62, "+0.2": 5.31}, "conductivity_over_the_bulk's_if_all_states_had_one_lifetime": 0.934}, "[1-100]": {"in_quanta_of_2e2_over_h_per_nm_of_width": 6.11, "per_area_of_the_cross_section_per_fOhm_m2": 0.456, "the_bulk's_per_fOhm_m2": 0.483, "over_the_bulk's": 0.945, "quanta_with_the_chemical_potential_shifted_by_eV": {"-0.2": 6.76, "-0.1": 6.47, "+0.1": 5.49, "+0.2": 5.2}, "conductivity_over_the_bulk's_if_all_states_had_one_lifetime": 0.934}}, "density_of_states_at_the_chemical_potential_per_eV_and_atom_of_the_conductor": 0.192, "the_bulk's_density_of_states": 0.167, "work_function_eV": 4.27, "excess_energy_eV_per_atom": 0.309, "excess_energy_per_nominal_surface_J_m2": 1.61}, "PBEsol": {"lengths_scaled_by": 0.9989, "ballistic_conductance_along": {"[11-20]": {"in_quanta_of_2e2_over_h_per_nm_of_width": 6.18, "per_area_of_the_cross_section_per_fOhm_m2": 0.462, "the_bulk's_per_fOhm_m2": 0.485, "over_the_bulk's": 0.952, "quanta_with_the_chemical_potential_shifted_by_eV": {"-0.2": 7.12, "-0.1": 6.68, "+0.1": 5.59, "+0.2": 5.35}, "conductivity_over_the_bulk's_if_all_states_had_one_lifetime": 0.931}, "[1-100]": {"in_quanta_of_2e2_over_h_per_nm_of_width": 6.03, "per_area_of_the_cross_section_per_fOhm_m2": 0.451, "the_bulk's_per_fOhm_m2": 0.486, "over_the_bulk's": 0.927, "quanta_with_the_chemical_potential_shifted_by_eV": {"-0.2": 6.96, "-0.1": 6.52, "+0.1": 5.45, "+0.2": 5.22}, "conductivity_over_the_bulk's_if_all_states_had_one_lifetime": 0.931}}, "density_of_states_at_the_chemical_potential_per_eV_and_atom_of_the_conductor": 0.221, "the_bulk's_density_of_states": 0.176, "work_function_eV": 4.26, "excess_energy_eV_per_atom": 0.307, "excess_energy_per_nominal_surface_J_m2": 1.61}, "RPBE": {"lengths_scaled_by": 1.0132, "ballistic_conductance_along": {"[11-20]": {"in_quanta_of_2e2_over_h_per_nm_of_width": 6.1, "per_area_of_the_cross_section_per_fOhm_m2": 0.449, "the_bulk's_per_fOhm_m2": 0.474, "over_the_bulk's": 0.949, "quanta_with_the_chemical_potential_shifted_by_eV": {"-0.2": 7.37, "-0.1": 6.62, "+0.1": 5.52, "+0.2": 5.27}, "conductivity_over_the_bulk's_if_all_states_had_one_lifetime": 0.931}, "[1-100]": {"in_quanta_of_2e2_over_h_per_nm_of_width": 5.96, "per_area_of_the_cross_section_per_fOhm_m2": 0.439, "the_bulk's_per_fOhm_m2": 0.476, "over_the_bulk's": 0.923, "quanta_with_the_chemical_potential_shifted_by_eV": {"-0.2": 7.22, "-0.1": 6.47, "+0.1": 5.38, "+0.2": 5.15}, "conductivity_over_the_bulk's_if_all_states_had_one_lifetime": 0.931}}, "density_of_states_at_the_chemical_potential_per_eV_and_atom_of_the_conductor": 0.225, "the_bulk's_density_of_states": 0.181, "work_function_eV": 4.13, "excess_energy_eV_per_atom": 0.261, "excess_energy_per_nominal_surface_J_m2": 1.33}, "PBEsol+SOC": {"lengths_scaled_by": 0.9989, "ballistic_conductance_along": {"[11-20]": {"in_quanta_of_2e2_over_h_per_nm_of_width": 6.11, "per_area_of_the_cross_section_per_fOhm_m2": 0.456, "the_bulk's_per_fOhm_m2": 0.478, "over_the_bulk's": 0.955, "quanta_with_the_chemical_potential_shifted_by_eV": {"-0.2": 7.17, "-0.1": 6.65, "+0.1": 5.56, "+0.2": 5.31}, "conductivity_over_the_bulk's_if_all_states_had_one_lifetime": 0.937}, "[1-100]": {"in_quanta_of_2e2_over_h_per_nm_of_width": 5.93, "per_area_of_the_cross_section_per_fOhm_m2": 0.443, "the_bulk's_per_fOhm_m2": 0.474, "over_the_bulk's": 0.934, "quanta_with_the_chemical_potential_shifted_by_eV": {"-0.2": 6.97, "-0.1": 6.46, "+0.1": 5.39, "+0.2": 5.15}, "conductivity_over_the_bulk's_if_all_states_had_one_lifetime": 0.937}}, "density_of_states_at_the_chemical_potential_per_eV_and_atom_of_the_conductor": 0.224, "the_bulk's_density_of_states": 0.178}}, "agreement_on_the_conductance_per_area": {"[11-20]": {"range_across_methods_as_percent_of_their_mean": 4, "it_is": "below the bulk's in every method"}, "[1-100]": {"range_across_methods_as_percent_of_their_mean": 4, "it_is": "below the bulk's in every method"}}, "inside_the_film": {"about": "In r²SCAN. The shares of the conductance along [11-20] weigh each state by its projections on the atoms' spheres, which favour d orbitals.", "layers": 10, "spacings_of_the_top_layers_in_the_bulk_and_here_A": [[0.968, 0.82], [0.864, 0.816], [0.864, 0.976]], "percent_of_the_conductance_by_layer_from_the_top": [["Al", 4.0], ["Pt", 20.3], ["Al", 3.8], ["Pt", 19.4], ["Al", 2.5], ["Al", 2.5], ["Pt", 19.4], ["Al", 3.8], ["Pt", 20.3], ["Al", 4.0]]}, "structure_in_r²SCAN": {"repeat_A": [[4.2083, 0.0, 0.0], [2.1041, 3.6445, 0.0]], "currents'_directions": {"[11-20]": [1.0, 0.0, 0.0], "[1-100]": [0.0, -1.0, 0.0]}, "atoms_A": [["Al", 6.312, 1.215, 7.649], ["Pt", 2.104, -1.215, 8.469], ["Al", 4.208, 0.0, 9.285], ["Pt", 6.312, 1.215, 10.261], ["Al", 2.104, -1.215, 11.148], ["Al", 6.312, 1.215, 12.752], ["Pt", 2.104, -1.215, 13.639], ["Al", 4.208, 0.0, 14.615], ["Pt", 6.312, 1.215, 15.431], ["Al", 2.104, -1.215, 16.251]]}, "run_times": ["r²SCAN relaxation of a bulk crystal, in VASP, 2 runs (5 atoms): 61 to 203 s each on 16 vCPUs (AMD EPYC, Intel Xeon).", "r²SCAN bands of a bulk crystal, in VASP (5 atoms): 246 s on 32 vCPUs (AMD EPYC).", "PBEsol relaxation of a bulk crystal, in VASP, 2 runs (5 atoms): 23 to 69 s each on 16 vCPUs (AMD EPYC).", "PBEsol bands of a bulk crystal, in VASP (5 atoms): 150 s on 32 vCPUs (Intel Xeon).", "RPBE relaxation of a bulk crystal, in VASP, 2 runs (5 atoms): 21 to 86 s each on 16 vCPUs (AMD EPYC).", "RPBE bands of a bulk crystal, in VASP (5 atoms): 104 s on 32 vCPUs (AMD EPYC).", "PBEsol bands with spin–orbit coupling of a bulk crystal, in VASP (5 atoms): 819 s on 32 vCPUs (AMD EPYC).", "PBEsol relaxation of a film, in VASP, 2 runs (10 atoms): 105 to 297 s each on 16 vCPUs (AMD EPYC).", "r²SCAN relaxation of a film, in VASP (10 atoms): 214 s on 16 vCPUs (Intel Xeon).", "r²SCAN single point of a film, in VASP, 2 runs (10 atoms): 224 to 350 s each on 16 vCPUs (AMD EPYC).", "r²SCAN bands of a film, in VASP (10 atoms): 1,553 s on 16 vCPUs (AMD EPYC).", "r²SCAN single point of a bulk crystal, in VASP (5 atoms): 188 s on 16 vCPUs (AMD EPYC).", "PBEsol bands of a film, in VASP (10 atoms): 1,424 s on 16 vCPUs (Intel Xeon).", "PBEsol single point of a bulk crystal, in VASP (5 atoms): 92 s on 16 vCPUs (Intel Xeon).", "RPBE bands of a film, in VASP (10 atoms): 636 s on 16 vCPUs (AMD EPYC).", "RPBE single point of a bulk crystal, in VASP (5 atoms): 55 s on 16 vCPUs (Intel Xeon).", "PBEsol bands with spin–orbit coupling of a film, in VASP (10 atoms): 3,183 s on 16 vCPUs (AMD EPYC)."]}